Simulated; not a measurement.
{"formula": "YBiSe3", "space_group": "P2_1/m", "property": "point defect", "of": {"defect": "interstitial Bi"}, "method": {"name": "HSE06 supercell at one k-point, with the atoms held where r²SCAN+rVV10 left them after a search in PBEsol, and corrected for its size", "program": "VASP 6.6.1, with our DFT code for the band gap and the permittivities, and pydefect 0.10.1 for the correction"}, "notes": ["Charges from +3 to +1 were calculated, in a supercell of 50 atoms whose images lie 10.9 Å apart. There, at one mean-value k-point, away from Γ, VASP relaxed twelve defect structures with PBEsol, and then, with r²SCAN+rVV10, the best at each charge that the defect held. A relaxation stops, often at its first step in the second functional, once it is predicted to gain under 4 meV more in the first or 8 meV in the second, and that gain is counted. One that runs out of steps may have up to 50 meV left. The size correction (after Kumagai and Oba) uses a static permittivity of 12 to 38 by axis.", "The search stops at a charge of +3, though the defect has more electrons to lose. So a level may be missing where the Fermi level is low.", "Only its likeliest places were calculated, so a lower one may have been missed. Only the nearest neighbours are listed, so longer bonds may be left out.", "The remaining notes are on the crystal's structure and ground state.", "Without spin–orbit coupling, the gap in r²SCAN+rVV10 of a compound of Pb, Bi or Po can be far wider than the real one, as it is in PbTe and Bi₂Te₃.", "With spin–orbit coupling a gap in r²SCAN+rVV10 is usually too narrow, so it needn't be nearer the real one than the gap without."], "values": {"host_band_gap_eV": 1.92, "stable_charges": [3, 1, 0], "further_charges_may_be_stable": true, "transition_levels": [{"charges": "+3/+1", "above_valence_band_eV": 1.37, "below_conduction_band_eV": 0.54}, {"charges": "+1/0", "above_valence_band_eV": null, "below_conduction_band_eV": null}]}, "structure": {"cell": {"a": 7.117, "b": 4.118, "c": 10.389, "beta": 100.81}, "sites": [["Y", "2e", 0.235, 0.25, 0.4784], ["Bi", "2e", 0.3505, 0.25, 0.8555], ["Se", "2e", 0.5559, 0.25, 0.3531], ["Se", "2e", 0.748, 0.25, -0.0154], ["Se", "2e", 0.9761, 0.25, 0.6638]], "relaxed_in": "r²SCAN+rVV10", "starting_structure": "a calculated one from the Alexandria database"}, "ground_state": {"method": "r²SCAN+rVV10", "program": "our DFT code", "energy_above_hull_meV_per_atom": 36, "magnetic_order": "none"}, "notes_on_the_results": {"notes": ["VASP then ran HSE06 on four of the defect's structures and on the perfect cell, with the atoms held. Those are the states that were stable in r²SCAN or might become so, and the hybrid hasn't tested any other charge. The valence-band top is the perfect cell's highest level, moved by r²SCAN's step from its k-point to the true top, and the gap of 1.9 eV is HSE06's by our DFT code. These values leave out spin–orbit coupling, which narrows the ground state's gap by 0.78 eV.", "As the Fermi level rises through the gap, the defect's charge goes from +3 to +1, then 0. (+3/+1) lies 1.37 eV above the valence-band top and 0.54 eV below the conduction-band bottom. It takes more than one electron at once, but there the charge +2 lies 0.03 eV higher, so near that a negative U isn't shown. (+1/0) isn't settled: at a charge of 0, its electron might trap itself in so polar a crystal, and no distortion that would trap it was calculated. It isn't known whether the defect can turn negative.", "Counting from the valence-band top, the study from r²SCAN+rVV10's energies, in the same gap, has (+3/+2) at 1.26 eV; (+2/+1) at 1.36 eV; (+1/0) not settled. That study's energy at a charge of +2 isn't plain r²SCAN's, whose self-interaction tends to spread a carrier. The trapped electron's energy is taken from its orbital, as calculated in the same structure without that carrier. Not all of that study's levels are settled.", "At a charge of +3, it has 6 Se at 2.86 to 3.21 Å. At a charge of +1, it has 5 Se at 2.83 to 3.36 Å, 1 Bi at 3.39 Å and 1 Y at 3.41 Å.", "With self-interaction taken out, the study in r²SCAN traps an electron 0.66 eV from the conduction-band bottom, at a charge of +2. Methods can differ by half an eV or more on such a carrier, even on one structure."], "on_the_method": {"known_error": "This sort of defect wasn't checked systematically, but donors' levels deeper than 0.1 eV were 0.3 eV from measured ones on average, and anion vacancies' 0.5 eV."}}, "run_times": {"this_property": ["Our DFT code, r²SCAN single point, 2 runs (10 atoms): 10 s (36 k-points) and 18 s (144 k-points) on 4 vCPUs (AMD EPYC).", "Our DFT code, r²SCAN single point with band energies (10 atoms, 36 k-points, bands at 89 k-points): 8 s on 16 vCPUs (AMD EPYC).", "Our DFT code, r²SCAN single point with band energies, 2 runs (10 atoms, 36 k-points): 14 s (bands at 19 k-points) and 16 s (bands at 41 k-points) on 4 vCPUs (AMD EPYC).", "Our DFT code, HSE06 single point with band energies (10 atoms, 36 k-points, bands at 5 k-points): 2.4 min on 16 vCPUs (AMD EPYC).", "Our DFT code, r²SCAN single point with band energies (10 atoms, 72 k-points, bands at 4 k-points): 16 s on 4 vCPUs (AMD EPYC).", "Our DFT code, r²SCAN DFPT Γ-point phonons, permittivity and Born charges with their ground state (10 atoms, 48 k-points, further k-points of its own for the field's response): 1.7 min on 16 vCPUs (AMD EPYC).", "pydefect, finite-size charge corrections, 26 runs: 2 to 7 s each on 4 vCPUs, summing to 87 s.", "Its runs, timed or not, include those on the perfect crystal, and the semilocal search for the defect's structures."]}}